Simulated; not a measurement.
{"material": "ScIr₂ on 3C-SiC(110)", "family": "contacts to silicon carbide", "design": {"semiconductor": "3C-SiC", "face": "(110)", "contact": "ScIr2"}, "name": "ScIr₂ on 3C-SiC(110)", "semiconductor": "3C-SiC", "semiconductor_face": "(110)", "contact": "ScIr2", "contact_structure": "relaxed from COD 2310175", "contact_space_group": "Fd-3m", "spin": "none, so any magnetic order is left out", "terminating_element": null, "segregated_element": null, "method": "Periodic cells of alternating semiconductor and contact, each with two interfaces and its own orientation of the contact, which takes the strain. The learned potential PET-MAD chose each cell's endings and arrangement. Our DFT code then relaxed all but the semiconductor's middle in r²SCAN (PAW, 480 eV). A barrier joins r²SCAN's Fermi level to the bulk's HSE06 band edges through the electrostatic potential in that middle, with spin–orbit coupling in the valence edge. It and the interface energy are means of the cell's two interfaces. The interface energy is against the bulk semiconductor and the strained contact, whose strain energy is the learned potential's, at the chemical potentials given, which are in the middle of any range that is left free, and against the pure element for any added atoms. That with no reservoir has each cell at the potentials that favour it least, of those that the two crystals allow. A relaxation has settled once its forces are under 0.12 eV/Å and the next step promises under 0.03 eV, or once they are under 0.35 eV/Å and two steps have gained under 0.03 eV.", "check_against_measurements": {"summary": "This method failed its comparison with measurements on such contacts. Against 8 published barriers of cleanly laid or reacted contacts on bare 6H-SiC, it was 0.39 eV off (root mean square), and 0.18 eV too high on average. Seven more, on oxygen-covered 3C-SiC, were 0.71 eV too low. Over all 15, the difference between two contacts was 0.51 eV off, which is worse than the 0.41 eV of predicting none, and had the right sign in only 12 of 23 pairs that differ by 0.2 eV or more. Most compounds, and interface energies, are unchecked. The calculated gaps are 0.11 to 0.14 eV under the measured ones in Hara's thesis (Kyoto University). So these values are this method's, and aren't known to be a real contact's.", "properties": {}}, "notes": ["with one cell, the barrier is that of the arrangement found, and another search could give a different one", "every interface is clean and at 0 K; the search lets the outer 3 to 4 Å of each crystal mix, which for a reactive metal can take up most or all of the contact, as that may be only 11 Å thick", "the search is short and can miss the lowest arrangement, and the barriers have no image lowering or band bending", "the k-mesh is shifted to leave out the zone's centre, so states at a band's very edge aren't sampled; a negative barrier means that the Fermi level lies in the band, and its size is rough", "VASP supplied the band edges' small steps from the k-mesh to the true extrema, and the spin–orbit shift"], "electron_barrier_eV": 0.57, "hole_barrier_eV": 1.65, "hse06_band_gap_eV": 2.22, "interface_energy_J_per_m2": 1.27, "interface_energy_with_no_reservoir_J_per_m2": 1.81, "values_are": "means over the cells", "cells_without_a_result": 0, "barrier_standard_error_eV": 0.27, "barrier_standard_error_is": "from the 0.27 eV by which such a contact's cells usually scatter", "chemical_potentials_against_the_elements_eV": {"Si": -0.36, "C": -0.36, "Sc": -1.24, "Ir": -0.62}, "cells": [{"contact_face": "(110)", "contact_strains_percent": [2.5, 2.5], "area_angstrom2": 40.2, "formula": "C34Ir19Sc10Si40", "electron_barrier_eV": 0.57, "hole_barrier_eV": 1.65, "interface_energy_J_per_m2": 1.27, "rough_electron_barriers_at_the_semiconductors_upper_and_lower_faces_from_the_field_in_its_middle_eV": [0.7, 0.45], "k_mesh": [6, 4, 1], "largest_force_eV_per_angstrom": 0.081, "relaxation_settled": true, "thickest_mixed_layer_angstrom": 0.8, "contact_atoms": 29, "contact_atoms_over_3.6_angstrom_from_the_semiconductors": 15, "structure_from_the_learned_potential": {"lattice_angstrom": [[3.079, 4.354, 0.0], [-6.157, 4.354, 0.0], [0.549, 1.29, 31.93]], "species": ["Ir", "Sc", "Sc", "Ir", "Ir", "Ir", "Si", "Sc", "Sc", "Ir", "Si", "Si", "C", "Si", "C", "Si", "C", "Si", "Si", "C", "C", "Si", "Si", "C", "Si", "C", "Si", "C", "Si", "C", "Si", "C", "Si", "C", "Si", "C", "Si", "C", "Si", "C", "Si", "C", "Si", "C", "Si", "C", "Si", "C", "Si", "C", "Si", "C", "Si", "C", "Si", "C", "Si", "C", "Si", "C", "Si", "C", "Si", "C", "Si", "C", "Si", "C", "Si", "C", "Si", "C", "C", "C", "Si", "Si", "C", "Si", "C", "Si", "Si", "Si", "Ir", "Ir", "Si", "Ir", "Ir", "Sc", "Sc", "Ir", "Ir", "Ir", "Sc", "Sc", "Ir", "Ir", "Ir", "Ir", "Sc", "Sc", "Ir", "Ir", "Ir"], "cartesian_positions_angstrom": [[-3.02, 4.489, -13.544], [1.578, 2.984, -13.639], [-1.646, 1.866, -13.643], [-1.661, 6.779, -13.366], [-0.796, 4.463, -12.1], [-5.204, 4.692, -12.027], [0.036, 2.447, -11.411], [-3.039, 6.251, -11.045], [-3.044, 3.05, -10.963], [1.557, 5.215, -10.679], [-5.568, 4.651, -9.747], [-0.579, 4.681, -9.771], [-3.016, 7.559, -8.549], [-1.57, 2.139, -8.552], [-3.061, 3.295, -8.538], [1.446, 2.219, -8.475], [-0.095, 3.331, -8.458], [-1.435, 6.522, -8.4], [-3.075, 4.353, -6.995], [1.54, 5.417, -6.963], [-4.622, 5.462, -6.931], [-6.153, 4.342, -6.938], [-0.014, 4.354, -6.893], [-1.54, 5.438, -6.883], [-1.538, 6.54, -5.373], [-3.08, 3.275, -5.413], [-4.617, 6.528, -5.38], [-3.081, 7.62, -5.394], [-1.542, 2.173, -5.405], [0.002, 3.255, -5.378], [-3.079, 4.354, -3.848], [-1.539, 5.442, -3.848], [-6.157, 4.354, -3.848], [-4.618, 5.442, -3.848], [0.0, 4.354, -3.848], [-1.539, 1.088, -3.848], [-1.539, 6.531, -2.309], [-3.079, 3.265, -2.309], [-4.618, 6.531, -2.309], [-3.079, 7.619, -2.309], [-1.539, 2.177, -2.309], [0.0, 3.265, -2.309], [-3.079, 4.354, -0.77], [-1.539, 5.442, -0.77], [-6.157, 4.354, -0.77], [-4.618, 5.442, -0.77], [0.0, 4.354, -0.77], [-1.539, 1.088, -0.77], [-1.539, 6.531, 0.77], [-3.079, 3.265, 0.77], [-4.618, 6.531, 0.77], [-3.079, 7.619, 0.77], [-1.539, 2.177, 0.77], [0.0, 3.265, 0.77], [-3.079, 4.354, 2.309], [-1.539, 5.442, 2.309], [-6.157, 4.354, 2.309], [-4.618, 5.442, 2.309], [0.0, 4.354, 2.309], [-1.539, 1.088, 2.309], [-1.539, 6.531, 3.848], [-3.079, 3.265, 3.848], [-4.618, 6.531, 3.848], [-3.079, 7.619, 3.848], [-1.539, 2.177, 3.848], [0.0, 3.265, 3.848], [-3.084, 4.357, 5.376], [-1.544, 5.429, 5.396], [-6.15, 4.369, 5.373], [-4.609, 5.454, 5.423], [-0.0, 4.348, 5.39], [-1.54, 1.076, 5.373], [-3.081, 3.212, 6.843], [-3.073, 7.649, 6.888], [-1.574, 6.513, 6.953], [-1.529, 2.156, 6.898], [-0.007, 3.229, 6.908], [-4.589, 6.522, 7.032], [1.538, 5.386, 8.408], [-3.081, 8.658, 8.483], [-3.128, 4.062, 8.479], [0.084, 4.191, 8.492], [-1.61, 5.678, 9.174], [-4.507, 5.716, 9.337], [-2.587, 2.086, 9.71], [-0.701, 1.088, 10.582], [0.31, 3.584, 10.766], [-2.573, 7.424, 11.132], [-2.63, 4.289, 11.277], [-0.244, 5.903, 11.925], [-4.794, 5.997, 12.088], [-2.466, 5.789, 13.487], [2.032, 4.304, 13.35], [-0.918, 3.093, 13.476], [-4.188, 3.7, 13.47], [-4.804, 5.97, 14.66], [-0.026, 5.9, 14.526], [-0.925, 1.319, 15.936], [-2.574, 4.283, 15.884], [-2.513, 7.492, 15.88], [0.365, 3.7, 15.958], [-0.183, 6.062, 17.133], [-4.806, 5.944, 17.249]]}, "structure_relaxed_in_r2scan": {"lattice_angstrom": [[3.079, 4.354, 0.0], [-6.157, 4.354, 0.0], [0.556, 1.303, 31.93]], "species": ["Ir", "Sc", "Sc", "Ir", "Ir", "Ir", "Si", "Sc", "Sc", "Ir", "Si", "Si", "C", "Si", "C", "Si", "C", "Si", "Si", "C", "C", "Si", "Si", "C", "Si", "C", "Si", "C", "Si", "C", "Si", "C", "Si", "C", "Si", "C", "Si", "C", "Si", "C", "Si", "C", "Si", "C", "Si", "C", "Si", "C", "Si", "C", "Si", "C", "Si", "C", "Si", "C", "Si", "C", "Si", "C", "Si", "C", "Si", "C", "Si", "C", "Si", "C", "Si", "C", "Si", "C", "C", "C", "Si", "Si", "C", "Si", "C", "Si", "Si", "Si", "Ir", "Ir", "Si", "Ir", "Ir", "Sc", "Sc", "Ir", "Ir", "Ir", "Sc", "Sc", "Ir", "Ir", "Ir", "Ir", "Sc", "Sc", "Ir", "Ir", "Ir"], "cartesian_positions_angstrom": [[-3.031, 4.525, -13.547], [1.588, 2.979, -13.637], [-1.614, 1.849, -13.633], [-1.629, 6.763, -13.345], [-0.814, 4.447, -12.107], [-5.213, 4.678, -12.054], [0.034, 2.439, -11.43], [-3.041, 6.282, -11.029], [-3.034, 3.037, -10.983], [1.578, 5.218, -10.645], [-5.551, 4.672, -9.767], [-0.559, 4.675, -9.791], [-3.014, 7.558, -8.56], [-1.569, 2.144, -8.551], [-3.065, 3.291, -8.524], [1.447, 2.225, -8.472], [-0.101, 3.337, -8.458], [-1.437, 6.517, -8.396], [-3.076, 4.359, -6.988], [1.538, 5.416, -6.96], [-4.626, 5.465, -6.924], [-6.158, 4.34, -6.939], [-0.014, 4.352, -6.893], [-1.539, 5.437, -6.875], [-1.537, 6.539, -5.372], [-3.08, 3.274, -5.411], [-4.618, 6.528, -5.378], [-3.079, 7.619, -5.396], [-1.542, 2.172, -5.407], [0.001, 3.255, -5.377], [-3.079, 4.354, -3.848], [-1.539, 5.442, -3.848], [-6.157, 4.354, -3.848], [-4.618, 5.442, -3.848], [0.0, 4.354, -3.848], [-1.539, 1.088, -3.848], [-1.539, 6.531, -2.309], [-3.079, 3.265, -2.309], [-4.618, 6.531, -2.309], [-3.079, 7.619, -2.309], [-1.539, 2.177, -2.309], [0.0, 3.265, -2.309], [-3.079, 4.354, -0.77], [-1.539, 5.442, -0.77], [-6.157, 4.354, -0.77], [-4.618, 5.442, -0.77], [0.0, 4.354, -0.77], [-1.539, 1.088, -0.77], [-1.539, 6.531, 0.77], [-3.079, 3.265, 0.77], [-4.618, 6.531, 0.77], [-3.079, 7.619, 0.77], [-1.539, 2.177, 0.77], [0.0, 3.265, 0.77], [-3.079, 4.354, 2.309], [-1.539, 5.442, 2.309], [-6.157, 4.354, 2.309], [-4.618, 5.442, 2.309], [0.0, 4.354, 2.309], [-1.539, 1.088, 2.309], [-1.539, 6.531, 3.848], [-3.079, 3.265, 3.848], [-4.618, 6.531, 3.848], [-3.079, 7.619, 3.848], [-1.539, 2.177, 3.848], [0.0, 3.265, 3.848], [-3.08, 4.361, 5.373], [-1.542, 5.434, 5.391], [-6.153, 4.367, 5.373], [-4.612, 5.449, 5.418], [-0.003, 4.349, 5.393], [-1.542, 1.076, 5.366], [-3.076, 3.226, 6.854], [-3.084, 7.645, 6.886], [-1.573, 6.528, 6.939], [-1.527, 2.154, 6.89], [-0.01, 3.228, 6.924], [-4.592, 6.515, 7.026], [1.537, 5.377, 8.392], [-3.091, 8.622, 8.498], [-3.123, 4.096, 8.48], [0.07, 4.207, 8.509], [-1.606, 5.727, 9.16], [-4.537, 5.7, 9.344], [-2.568, 2.074, 9.708], [-0.709, 1.042, 10.649], [0.282, 3.555, 10.78], [-2.576, 7.432, 11.122], [-2.619, 4.311, 11.217], [-0.253, 5.893, 11.929], [-4.777, 6.003, 12.111], [-2.458, 5.808, 13.486], [1.99, 4.307, 13.324], [-0.966, 3.095, 13.485], [-4.112, 3.708, 13.454], [-4.802, 5.965, 14.658], [-0.076, 5.873, 14.557], [-0.93, 1.363, 15.912], [-2.596, 4.292, 15.931], [-2.494, 7.483, 15.869], [0.422, 3.694, 15.965], [-0.157, 6.076, 17.123], [-4.807, 5.893, 17.219]]}}], "notes_on_the_results": {"notes": ["the search could add or remove atoms at the chemical potentials given, as if from a reservoir, and the interface energy includes what that gained; had the two crystals been their only source, with pure elements left over, the same cells would give 1.81 J/m², or less if those elements reacted in turn"]}, "run_times": ["structure search with the learned potential PET-MAD (103 atoms): 413 s on 16 vCPUs (AMD EPYC).", "r²SCAN relaxation in our DFT code (103 atoms): 135 s on 16 vCPUs (Intel Xeon).", "r²SCAN single point in our DFT code (103 atoms): 187 s on 16 vCPUs (AMD EPYC)."]}